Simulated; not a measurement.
{"formula": "VP2Se6", "space_group": "R3", "property": "one free layer's structure and bands, and the energy to peel it off the crystal", "method": {"name": "r²SCAN+rVV10", "program": "dft", "known_error": "Layers with moments or a Hubbard U are all but untested against measurement, and in our tests of r²SCAN+rVV10 on others its exfoliation energies lay within the wide scatter of measurements for three crystals and 35% under the one measurement for a fourth, and of gapless layers only graphene has been compared, whose work function it put 0.3 eV too low."}, "notes": ["The layer's values leave out spin–orbit coupling.", "The free layer keeps the order of spins that it has within the crystal, though the crystal as a whole is antiferromagnetic, and no other was tried.", "r²SCAN can give a metal moments that the real one lacks, so the layer's may be false, and so may the bands that it has with them.", "The shortest contact between the crystal's layers is Se–Se.", "The layer was relaxed with about 14 Å of vacuum between its images, keeping its symmetry, and wasn't tested for distortions or unstable vibrations. Its cell is converged to about 0.3% by its stress, with any steps made between relaxations in fixed cells.", "The space group and the ground state are the bulk crystal's, as are the sizes of the errors in the later notes, though their warnings about the method hold for the layer too.", "The remaining notes are on the crystal's structure and ground state.", "r²SCAN+rVV10 can give a metal moments that are too large, or that the real one lacks, and can choose the wrong order."], "caution": "The crystal's structure or ground state is in some doubt; see the notes after the results.", "values": {"exfoliation_energy_meV_per_Å2": 17.4, "exfoliation_energy_meV_per_atom": 65, "layer_band_gap_eV": 0.0, "layer_gap_of_one_spin_eV": 1.8, "layer_work_function_eV": 5.71, "layer_magnetic_order": "ferromagnetic", "layer_net_moment_μB_per_formula_unit": 1.0, "layer_thickness_between_outermost_nuclei_Å": 3.31, "layer_strain_when_freed_percent": 0.0, "layer_spacing_in_the_crystal_Å": 6.54, "shortest_contact_between_layers_Å": 3.79}, "structure": {"free_layer": {"layer_group_in_its_standard_setting": "p312", "cell": {"a": 6.236, "b": 6.236, "gamma": 120.0}, "columns": ["element", "x", "y", "height_Å", "moment_within_its_sphere_μB"], "atoms": [["V", 0.3333, 0.6667, 0.0, 1.41], ["P", 0.0, 0.0, -1.088, 0.01], ["P", 0.0, 0.0, 1.088, 0.01], ["Se", 0.0321, 0.3557, -1.657, -0.06], ["Se", 0.3236, 0.9679, -1.657, -0.06], ["Se", 0.6443, 0.6764, -1.657, -0.06], ["Se", 0.0321, 0.6764, 1.657, -0.06], ["Se", 0.3236, 0.3557, 1.657, -0.06], ["Se", 0.6443, 0.9679, 1.657, -0.06]], "relaxed_in": "r²SCAN+rVV10"}, "bulk_crystal": {"cell": {"a": 6.236, "c": 19.621}, "sites": [["V", "3a", 0, 0, 0], ["P", "3a", 0, 0, 0.2773], ["P", "3a", 0, 0, 0.3884], ["Se", "9b", 0.021, 0.3608, 0.7502], ["Se", "9b", 0.0222, 0.6608, 0.583]], "relaxed_in": "r²SCAN+rVV10", "starting_structure": "a calculated one from the Alexandria database"}}, "ground_state": {"method": "r²SCAN+rVV10", "program": "dft", "energy_above_hull_meV_per_atom": 14, "magnetic_order": "antiferromagnetic"}, "notes_on_the_results": {"notes": ["The layer's bands touch or nearly do, so in this method any gap is under 0.05 eV.", "Those are one spin's bands, and the other spin has a gap.", "The remaining notes are on the crystal's structure and ground state.", "Against the structure on which the magnetic orders were first compared, the lowest one's relaxation strains the crystal by up to 1.1% and shifts atoms by up to 0.12 Å.", "The V ions lie on a symmetry axis and, by a rough count from the net moment, may have their d level partly filled, and no run started from a Jahn–Teller distortion that alternates from ion to ion. So r²SCAN+rVV10 could have missed a gap that needs such a distortion, or an order of the orbitals or charges.", "The ground state's bands, in r²SCAN+rVV10, touch or overlap only slightly, and that functional can close a real gap."]}, "run_times": {"this_property": ["r²SCAN+rVV10 single point, 9 runs (spin-polarised): from 14 s (9 atoms, 81 k-points, cell with vacuum) to 9.7 min (36 atoms, 243 k-points) on 16 vCPUs (AMD EPYC), summing to 32 min.", "r²SCAN+rVV10 relaxation in a fixed cell, 4 runs (9 atoms, 81 k-points, spin-polarised, cell with vacuum, 5 steps): 18 to 21 s each on 16 vCPUs (AMD EPYC), summing to 76 s.", "r²SCAN+rVV10 single point with band energies, 4 runs (9 atoms, 81 k-points, spin-polarised, cell with vacuum): from 20 s (bands at 11 k-points) to 56 s (bands at 105 k-points) on 16 vCPUs (AMD EPYC), summing to 2.6 min.", "Together these used 9.5 vCPU-hours."]}}